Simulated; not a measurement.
{"formula": "Rb3K3SrI8", "space_group": "R-3m", "property": "Bader charges", "method": {"name": "r²SCAN+rVV10, with Bader's analysis of the density", "program": "our DFT code", "known_error": "In our tests on over 100 crystals, our DFT code's and VASP's mean charges of an element differed by 0.01 e in the median, and by about 0.3 e at most, in perchlorates, where our DFT code's match a calculation with all the electrons."}, "notes": ["A Bader charge is not an oxidation state: in a salt it's usually smaller, and in an alloy it also counts how the atoms share the space.", "Our own script averages the atoms' charges, and gives any maximum of the density on a bond between two like atoms of a non-metal or metalloid to those atoms.", "The values leave out spin–orbit coupling.", "The remaining notes are on the crystal's structure and ground state.", "The gap of a halide in r²SCAN+rVV10 is typically 25 to 35% too narrow, by our tests.", "With spin–orbit coupling a gap in r²SCAN+rVV10 is usually too narrow, so it needn't be nearer the real one than the gap without."], "values": {"mean_charges_e": {"Rb": 0.82, "K": 0.83, "Sr": 1.55, "I": -0.81}, "mean_basin_volumes_Å3": {"Rb": 30.4, "K": 23.2, "Sr": 20.6, "I": 61.1}}, "structure": {"cell": {"a": 9.978, "c": 25.168}, "sites": [["Rb", "9d", 0.5, 0, 0.5], ["K", "9e", 0.5, 0, 0], ["Sr", "3a", 0, 0, 0], ["I", "6c", 0, 0, 0.2542], ["I", "18h", 0.1568, 0.8432, 0.0746]], "relaxed_in": "r²SCAN+rVV10", "starting_structure": "a calculated one from the Alexandria database"}, "ground_state": {"method": "r²SCAN+rVV10", "program": "our DFT code", "energy_above_hull_meV_per_atom": 13, "magnetic_order": "none"}, "notes_on_the_results": {"notes": ["The basins leave out 7% of the cell, where the density is under 0.001 electrons per bohr³."]}, "run_times": {"this_property": ["Our DFT code, r²SCAN+rVV10 single point with Bader charges (15 atoms, 4×4×4 k-mesh): 66 s on 4 vCPUs (Intel Xeon)."]}}